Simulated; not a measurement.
{"material": "amorphous SiO₂/largely crystalline HfO₂ with an oxide layer of 75% Sr and 25% Ga", "family": "dipole layers between amorphous silica and largely crystalline hafnia", "design": {"dopant": "Sr", "codopant": "Ga", "share": 25}, "added_cations_1e14_per_cm2": {"Ga": 1.81, "Sr": 5.44}, "method": "Learned potentials made this structure. NEP89 quenched the two films, and PET-MAD relaxed them, and then, with every mass set to 25 u, melted the middle of the stack at 5000 K, held it at 3200 K for 4.5 ps, cooled it to 1400 K in 9 ps and then to 100 K, and relaxed it. r²SCAN at 500 eV (PAW, Γ point, dipole correction) then relaxed it for up to 12 steps, towards 0.12 eV/Å. Atoms tagged 0 stayed where the potentials put them, and those tagged 2 moved as one body. The undoped stacks' and crystalline oxides' values were calculated beforehand in the DFT code, with the same PAW files. A threshold shift is the vacuum step of a blank, which is the same stack with a layer of HfO₂, less this stack's.", "check_against_measurements": "This method missed its check: for six elements, differences between mean shifts were 0.32 V off, where 0.25 was allowed and predicting no change gives 0.44. That supports a large change's direction, and not its size. The other quantities are unchecked. No measured shift was compared for Ga. Measured with Sr alone, in other stacks: the most negative of five caps of unknown dose (Kirsch et al., Applied Physics Letters, 2008), whose shifts were 0.25 to 0.6 V in size (Sivasubramani et al., VLSI Symposium 2007).", "limits": "There is no silicon channel, gate metal or fixed charge, and the layer was put at the interface by hand. The potentials have no explicit long-range electrostatics. PET-MAD's energies favour large dipoles more than r²SCAN's do, so it probably exaggerates differences between layers. The slab's free faces can set its gap. The melt's height is fixed by an assumed volume for each oxide, which the added thickness mostly repeats.", "note": "This is one small glass. Its step scatters from glass to glass by 0.6 to 1.2 V, depending on the layer, so only the mean of many is a prediction. A state's shares are as the DFT code divides it among the atoms, and another division would give other shares.", "zero_of_the_shifts": "The blank only adds HfO₂ to HfO₂, which should shift nothing, yet its vacuum step lies 0.26 ± 0.05 V from that of the stack with no layer, for an unknown cause. So the zero of these shifts is unsure by about that much, and those from the blank were mostly more negative than the measured ones.", "threshold_shift_of_all_cells_V": {"mean": -0.777, "standard_error": 0.074, "cells": 128, "mean_from_the_stack_with_no_layer": -0.512}, "r2SCAN": {"vacuum_step_hafnia_less_silica_eV": -0.67, "slab_gap_eV": 4.196, "highest_filled_state_shares": {"Si": 0.0, "O": 0.95, "Hf": 0.04, "Ga": 0.0, "Sr": 0.0}, "lowest_empty_state_shares": {"Si": 0.07, "O": 0.62, "Hf": 0.04, "Ga": 0.07, "Sr": 0.2}, "threshold_shift_V": -1.196, "largest_force_left_eV_per_angstrom": 0.104, "dopants": {"Ga": {"effective_coordination_number": 3.95, "oxygen_bond_angstrom": 1.845, "share_of_its_oxygens_on_Si": 0.33, "share_of_its_oxygens_on_Hf": 0.33}, "Sr": {"effective_coordination_number": 4.51, "oxygen_bond_angstrom": 2.491, "share_of_its_oxygens_on_Si": 0.47, "share_of_its_oxygens_on_Hf": 0.53}}, "Si_O_Si_bridges": 43, "oxygens_on_one_Si": 10, "O_O_bonds": 0}, "structure_from_the_learned_potentials": {"cell_angstrom": [10.5, 10.5, 29.0], "elements": "Si O O O O Si O Si O O O O O O O O Si O O O O Si Si O Si Si Si Si O O O O O O O O O Si O O O Si Si O O O Si O Si Si Si Si O O Si O O O O O O O Si Si O O Si Si O Si O O O O O O O Hf O O O O O O Hf Hf Hf Hf Hf Hf Hf O O Hf Hf Hf Hf Hf Hf Hf Hf Hf Hf O O O O O Hf O O O Hf O O Hf O O O O O O O O O O O O O Hf O O Hf O O O O O Hf O O O O O Ga Sr Sr O O O O Ga Sr O O O Sr O Sr O Sr", "tags": "00000110011001011111111110001000100000011011111001110100100101001111111022111212111212111222212111111221221221112122111222122212221122221112211211111111111111111", "positions_angstrom": [[9.438, 1.567, 7.343], [3.667, 6.087, 7.502], [10.252, 8.343, 5.722], [7.912, 2.169, 7.496], [0.241, 3.894, 8.624], [1.124, 7.942, 11.722], [2.338, 2.788, 16.307], [0.986, 3.529, 7.25], [6.335, 0.138, 7.257], [4.119, 4.198, 10.264], [4.361, 1.836, 11.382], [3.45, 8.221, 9.025], [4.907, 9.695, 5.365], [2.022, 2.31, 10.142], [9.073, 8.654, 8.222], [2.508, 3.857, 12.189], [1.251, 4.939, 12.364], [7.855, 8.181, 10.305], [0.449, 4.922, 10.946], [5.29, 8.555, 11.03], [2.578, 8.537, 11.354], [4.967, 5.523, 10.744], [6.82, 9.034, 11.242], [1.486, 6.56, 12.49], [9.913, 4.815, 9.707], [6.342, 1.71, 7.612], [2.511, 9.424, 8.435], [1.383, 8.343, 5.926], [1.569, 0.622, 13.795], [2.467, 2.821, 7.373], [5.47, 8.047, 7.306], [5.261, 2.635, 6.796], [6.609, 0.138, 10.938], [9.355, 0.16, 6.562], [1.267, 4.969, 6.576], [10.402, 2.577, 6.487], [9.43, 6.233, 8.962], [3.481, 10.419, 5.777], [10.253, 1.352, 8.737], [1.764, 10.322, 9.508], [5.325, 6.369, 9.413], [2.72, 5.62, 6.256], [3.823, 3.45, 16.364], [8.609, 4.158, 10.448], [5.845, 1.897, 9.149], [4.143, 6.432, 11.829], [3.226, 3.032, 10.975], [7.583, 8.795, 5.977], [6.082, 9.27, 6.442], [5.91, 1.581, 10.717], [4.038, 8.085, 11.946], [9.228, 7.752, 9.538], [2.229, 6.995, 5.492], [0.253, 0.794, 11.37], [9.071, 9.065, 6.633], [2.196, 9.582, 5.207], [9.476, 0.327, 13.622], [1.453, 8.596, 7.532], [3.56, 4.339, 5.589], [6.356, 5.132, 11.442], [3.37, 10.364, 7.417], [0.065, 7.943, 10.48], [4.518, 7.212, 8.314], [3.714, 2.834, 6.276], [7.359, 8.791, 12.713], [0.584, 4.542, 13.745], [0.414, 0.068, 12.845], [7.53, 4.044, 11.706], [3.784, 6.334, 18.082], [0.907, 1.126, 9.904], [6.862, 2.569, 11.536], [3.457, 1.497, 5.346], [0.272, 9.852, 21.767], [3.776, 2.079, 21.975], [5.511, 5.998, 19.905], [9.068, 0.804, 19.799], [1.958, 0.762, 19.874], [7.274, 0.606, 23.355], [5.49, 3.45, 20.105], [7.27, 9.852, 21.768], [2.097, 3.459, 20.081], [7.394, 8.939, 18.11], [0.378, 3.612, 18.156], [5.522, 7.013, 23.786], [7.252, 4.898, 19.664], [3.774, 0.605, 23.354], [9.026, 2.363, 18.144], [7.328, 10.254, 19.673], [2.031, 7.521, 18.334], [2.023, 8.444, 22.251], [9.023, 3.197, 22.271], [9.021, 4.571, 23.74], [2.024, 1.756, 23.791], [9.012, 7.458, 18.593], [5.523, 8.443, 22.251], [0.251, 10.178, 19.644], [1.962, 2.21, 18.391], [5.563, 2.192, 18.423], [5.456, 7.494, 18.426], [3.767, 4.937, 19.681], [3.744, 10.161, 19.654], [7.272, 5.863, 23.365], [3.772, 5.863, 23.365], [1.802, 7.477, 16.314], [9.022, 7.012, 23.786], [5.521, 9.817, 23.718], [7.286, 1.134, 18.046], [2.021, 4.571, 23.74], [5.524, 3.195, 22.272], [0.174, 8.807, 18.152], [5.55, 8.736, 20.071], [3.718, 8.828, 18.167], [0.272, 5.862, 23.364], [1.996, 6.001, 19.809], [3.771, 4.603, 21.786], [0.274, 0.606, 23.354], [9.002, 3.018, 16.246], [0.298, 1.048, 17.899], [7.109, 3.658, 18.081], [0.272, 4.604, 21.784], [5.522, 4.571, 23.739], [7.273, 4.605, 21.785], [1.983, 8.74, 20.092], [0.273, 2.081, 21.975], [9.026, 9.816, 23.719], [2.022, 7.012, 23.784], [6.579, 10.408, 15.012], [3.773, 7.327, 21.969], [0.272, 7.326, 21.967], [9.023, 8.442, 22.251], [5.719, 7.804, 16.396], [8.99, 3.508, 19.975], [2.025, 3.195, 22.271], [9.024, 1.755, 23.793], [7.272, 7.326, 21.968], [7.275, 2.081, 21.976], [0.116, 6.268, 18.088], [5.551, 0.75, 19.89], [0.248, 4.898, 19.691], [5.526, 1.756, 23.793], [2.024, 9.818, 23.719], [9.009, 6.044, 20.033], [8.991, 8.75, 20.146], [3.768, 9.851, 21.766], [6.984, 9.105, 16.279], [9.741, 2.671, 14.054], [4.287, 0.544, 14.151], [4.129, 8.704, 13.42], [5.128, 2.475, 16.197], [8.01, 4.11, 13.228], [3.881, 3.694, 18.042], [8.046, 9.74, 14.048], [0.919, 5.018, 16.088], [3.752, 1.131, 18.169], [8.67, 8.76, 15.529], [0.453, 8.934, 12.82], [0.451, 9.514, 15.842], [7.322, 6.366, 18.139], [6.925, 4.205, 15.666], [4.019, 4.751, 15.484], [3.853, 7.074, 15.179]]}, "structure_after_r2SCAN": {"cell_angstrom": [10.5, 10.5, 29.0], "elements": "Si O O O O Si O Si O O O O O O O O Si O O O O Si Si O Si Si Si Si O O O O O O O O O Si O O O Si Si O O O Si O Si Si Si Si O O Si O O O O O O O Si Si O O Si Si O Si O O O O O O O Hf O O O O O O Hf Hf Hf Hf Hf Hf Hf O O Hf Hf Hf Hf Hf Hf Hf Hf Hf Hf O O O O O Hf O O O Hf O O Hf O O O O O O O O O O O O O Hf O O Hf O O O O O Hf O O O O O Ga Sr Sr O O O O Ga Sr O O O Sr O Sr O Sr", "tags": "00000110011001011111111110001000100000011011111001110100100101001111111022111212111212111222212111111221221221112122111222122212221122221112211211111111111111111", "positions_angstrom": [[9.438, 1.567, 7.343], [3.667, 6.087, 7.502], [10.252, 8.343, 5.722], [7.912, 2.169, 7.496], [0.241, 3.894, 8.624], [1.069, 7.935, 11.737], [1.863, 3.057, 16.123], [0.986, 3.529, 7.25], [6.335, 0.138, 7.257], [4.058, 4.221, 10.215], [4.36, 1.876, 11.375], [3.45, 8.221, 9.025], [4.907, 9.695, 5.365], [1.999, 2.311, 10.16], [9.073, 8.654, 8.222], [2.504, 3.872, 12.197], [1.234, 4.946, 12.339], [7.782, 8.158, 10.243], [0.533, 5.0, 10.872], [5.227, 8.576, 10.959], [2.505, 8.508, 11.29], [4.931, 5.525, 10.705], [6.762, 9.013, 11.19], [1.456, 6.574, 12.552], [9.935, 4.834, 9.701], [6.342, 1.71, 7.612], [2.511, 9.424, 8.435], [1.383, 8.343, 5.926], [1.414, 0.698, 13.778], [2.467, 2.821, 7.373], [5.47, 8.047, 7.306], [5.261, 2.635, 6.796], [6.592, 0.13, 10.936], [9.355, 0.16, 6.562], [1.267, 4.969, 6.576], [10.402, 2.577, 6.487], [9.43, 6.233, 8.962], [3.481, 10.419, 5.777], [10.253, 1.352, 8.737], [1.772, 10.334, 9.5], [5.34, 6.363, 9.387], [2.72, 5.62, 6.256], [3.385, 3.643, 16.134], [8.652, 4.18, 10.474], [5.828, 1.883, 9.142], [4.112, 6.451, 11.771], [3.206, 3.055, 10.968], [7.583, 8.795, 5.977], [6.082, 9.27, 6.442], [5.906, 1.579, 10.714], [3.981, 8.106, 11.881], [9.187, 7.743, 9.535], [2.229, 6.995, 5.492], [0.19, 0.776, 11.321], [9.071, 9.065, 6.633], [2.196, 9.582, 5.207], [9.348, 0.325, 13.535], [1.453, 8.596, 7.532], [3.56, 4.339, 5.589], [6.309, 5.092, 11.386], [3.37, 10.364, 7.417], [-0.013, 7.945, 10.518], [4.518, 7.212, 8.314], [3.714, 2.834, 6.276], [7.309, 8.72, 12.651], [0.436, 4.516, 13.628], [0.312, 0.081, 12.801], [7.516, 4.052, 11.672], [3.33, 6.589, 17.872], [0.898, 1.124, 9.896], [6.902, 2.554, 11.491], [3.457, 1.497, 5.346], [-0.198, 10.162, 21.567], [3.306, 2.388, 21.776], [5.05, 6.282, 19.702], [8.603, 1.091, 19.592], [1.485, 1.048, 19.693], [6.805, 0.916, 23.156], [5.021, 3.741, 19.894], [6.801, 10.162, 21.569], [1.659, 3.741, 19.868], [6.917, 9.19, 17.94], [-0.097, 3.862, 17.984], [5.053, 7.323, 23.587], [6.784, 5.176, 19.455], [3.304, 0.914, 23.155], [8.55, 2.613, 17.993], [6.854, 10.526, 19.484], [1.575, 7.77, 18.176], [1.553, 8.753, 22.052], [8.554, 3.506, 22.072], [8.552, 4.88, 23.541], [1.554, 2.066, 23.591], [8.545, 7.726, 18.399], [5.054, 8.753, 22.052], [-0.214, 10.453, 19.458], [1.491, 2.473, 18.202], [5.1, 2.448, 18.234], [4.992, 7.773, 18.235], [3.319, 5.194, 19.466], [3.273, 10.436, 19.464], [6.802, 6.173, 23.166], [3.303, 6.173, 23.166], [1.344, 7.684, 16.151], [8.552, 7.322, 23.587], [5.052, 10.127, 23.519], [6.811, 1.37, 17.845], [1.551, 4.88, 23.54], [5.054, 3.505, 22.072], [-0.253, 9.046, 18.005], [5.075, 9.027, 19.87], [3.24, 9.102, 17.964], [-0.197, 6.172, 23.165], [1.536, 6.268, 19.611], [3.301, 4.913, 21.586], [-0.196, 0.916, 23.155], [8.597, 3.203, 16.083], [-0.152, 1.284, 17.695], [6.672, 3.896, 17.879], [-0.198, 4.914, 21.585], [5.053, 4.881, 23.54], [6.804, 4.915, 21.586], [1.538, 9.026, 19.906], [-0.196, 2.391, 21.776], [8.556, 10.125, 23.52], [1.552, 7.322, 23.585], [6.393, 10.601, 14.78], [3.303, 7.636, 21.77], [-0.198, 7.636, 21.768], [8.554, 8.752, 22.052], [5.24, 8.123, 16.209], [8.521, 3.794, 19.795], [1.555, 3.505, 22.072], [8.554, 2.065, 23.594], [6.803, 7.636, 21.769], [6.805, 2.391, 21.777], [-0.364, 6.518, 17.902], [5.084, 1.038, 19.706], [-0.228, 5.174, 19.499], [5.056, 2.065, 23.594], [1.554, 10.128, 23.52], [8.534, 6.331, 19.843], [8.522, 9.042, 19.943], [3.298, 10.161, 21.567], [6.608, 9.304, 16.104], [9.614, 2.671, 14.073], [4.033, 0.625, 14.119], [4.041, 8.77, 13.328], [4.656, 2.6, 15.997], [7.938, 4.162, 13.2], [3.466, 3.955, 17.8], [7.857, 9.804, 13.942], [0.393, 5.261, 15.932], [3.279, 1.394, 17.99], [8.339, 8.884, 15.509], [0.425, 8.953, 12.828], [0.125, 9.75, 15.765], [6.863, 6.625, 17.928], [6.563, 4.302, 15.406], [3.692, 4.896, 15.212], [3.4, 7.212, 15.058]]}, "run_times": ["melt and quench of 2 cells with the learned potential PET-MAD, 64 runs (161 atoms): 2,079 to 7,228 s each on 4 vCPUs (AMD EPYC, Intel Xeon).", "r²SCAN relaxation, 128 runs (161 atoms): 100 to 903 s each on 16 vCPUs (AMD EPYC, Intel Xeon).", "HSE06 single point, 4 runs (161 atoms): 386 to 603 s each on 16 vCPUs (AMD EPYC)."]}